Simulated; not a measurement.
{"formula": "Ta2Se", "space_group": "C2/m", "property": "optical response and colour of a metal", "method": {"name": "r²SCAN", "program": "dft", "known_error": "In our tests on 21 metals, its reflectance near 633 nm missed the measured one by 4 percentage points in the median, but by 19 to 28 in copper, TiN and AuAl₂, and in an earlier test by 38 in VN."}, "notes": ["The spectrum is that of independent particles, without local fields or spin–orbit coupling. The free electrons' damping isn't calculated, but taken as 0.1 eV. The transitions between bands are smeared by 0.1 eV, and their lifetimes, which would smooth peaks and dips, are left out.", "A reflectance is a flat surface's at normal incidence, and the colour is that of its mirror reflection in daylight. They and ε are means over polarisations. The film is free-standing and has that mean ε, and the sunlight is AM1.5G. The sphere is far smaller than the wavelength, and a value for a range is a mean over photon energy.", "The lowest plasmon is taken as the first energy at which ε₁ rises through zero with an ε₂ under 2, or under 5 if that zero is sharp. The strongest peak of energy loss can lie far higher. Over 8 eV ε₁ often grazes zero, so the plasmon can be many eV wide, and another zero could have counted. Its energy hasn't been tested against measurement."], "caution": "The crystal's structure or ground state is in some doubt; see the notes after the results.", "values": {"unscreened_plasma_energy_of_free_electrons_eV": 2.75, "least_unscreened_plasma_energy_over_polarisations_eV": 2.36, "polarisation_of_plasmon_and_onset": "in the direction in which the crystal conducts best", "lowest_plasmon_eV": 22.58, "interband_onset_eV": null, "reflectance_percent": {"450 nm": 47, "550 nm": 50, "633 nm": 52, "650 nm": 53}, "permittivity_at_633_nm": {"ε1": 2.4, "ε2": 20}, "interband_ε2": {"0.5 eV": 78, "0.75 eV": 52, "1 eV": 36, "1.25 eV": 32, "1.5 eV": 26, "2 eV": 20, "3 eV": 14, "5 eV": 12}, "colour_CIELAB": {"L*": 76, "a*": 0, "b*": 3, "C*": 3}, "sunlight_absorbed_by_an_opaque_piece_percent": 44, "daylight_through_a_10_nm_film_percent": 24, "width_of_hyperbolic_range_eV": 0.0, "absorption_of_a_small_sphere_in_water_um2_per_um3": {"400 to 700 nm": 14, "700 to 1350 nm": 5.0}, "mean_interband_ε2_from_800_to_2500_nm": 42}, "structure": {"cell": {"a": 14.067, "b": 3.41, "c": 9.252, "beta": 91.91}, "sites": [["Ta", "4i", 0.0842, 0, 0.1437], ["Ta", "4i", 0.2452, 0, 0.8762], ["Ta", "4i", 0.2797, 0, 0.3764], ["Ta", "4i", 0.4145, 0, 0.0997], ["Se", "4i", 0.0768, 0, 0.6839], ["Se", "4i", 0.3636, 0, 0.6375]], "relaxed_in": "r²SCAN", "starting_structure": "a calculated one from the Alexandria database"}, "ground_state": {"method": "r²SCAN", "program": "dft", "energy_above_hull_meV_per_atom": 47, "magnetic_order": "none"}, "notes_on_the_results": {"notes": ["The free electrons' plasma energy is 2.75 eV (3.2 along b, 2.7 at 10° from a and 2.4 at 12° from c). The plasmon is given for light polarised in the direction in which the crystal conducts best. That polarisation's ε₁ first rises through zero at 1.06 eV, but with an ε₂ of 36 that is too damped to count as a plasmon. The lowest zero that is sharp, or has little loss, is the plasmon at 22.58 eV.", "For light polarised in the direction in which the crystal conducts best, the ε₂ of the transitions between bands is already over 1 at 0.3 eV, the lowest energy that is looked at, so no onset is given. A clear window, in which it stays under 1 just above the plasmon, is looked for only where the plasmon lies under 5 eV.", "At 633 nm, by axis, ε is −0.23 + 19i along b, 0.23 + 17i at 24° from a and 7.1 + 23i at 22° from c. Depending on the polarisation, the reflectance runs from 51 to 53%, a contrast of 3 points by the unrounded values.", "The absorption of a small sphere of it in water has no strong, clear peak between 0.5 and 5 eV, but rises to 37 μm² per μm³ by 5 eV. The sphere's plasmon needs ε₁ near −3.5 and a small ε₂.", "From 0.3 eV, the lowest energy that is looked at, to 1.98 eV, ε₁ is negative for one polarisation and positive for another, and that is the widest of several such stretches. But to count as hyperbolic it has to be larger in size than ε₂ in both, and no such range is 0.05 eV wide. Within that stretch it comes nearest at 0.95 eV, where ε is −11 + 40i at 14° from a and 9.6 + 37i at 12° from c.", "The remaining notes are on the crystal's structure and ground state.", "Another structure of this formula, a measured one (COD 1540056) in space group P4/nmm, lies 41 meV per atom below the crystal."]}, "run_times": {"this_property": ["r²SCAN single point with independent-particle optics (12 atoms, 270 k-points, 105 empty bands, k·p interpolation between the k-points): 42 min on 16 vCPUs (AMD EPYC)."]}}